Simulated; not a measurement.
{"formula": "ZnBeS2", "space_group": "I-42d", "property": "Bader charges", "method": {"name": "r²SCAN, with Bader's analysis of the density", "program": "our DFT code", "known_error": "In our tests on over 100 crystals, our DFT code's and VASP's mean charges of an element differed by 0.01 e in the median, and by about 0.3 e at most, in perchlorates, where our DFT code's match a calculation with all the electrons."}, "notes": ["A Bader charge is not an oxidation state: in a salt it's usually smaller, and in an alloy it also counts how the atoms share the space.", "Our own script averages the atoms' charges, and gives any maximum of the density on a bond between two like atoms of a non-metal or metalloid to those atoms.", "The remaining notes are on the crystal's structure and ground state.", "The gap in r²SCAN is typically 20 to 30% too narrow, by our tests."], "values": {"mean_charges_e": {"Zn": 0.96, "Be": 1.68, "S": -1.32}, "mean_basin_volumes_Å3": {"Zn": 12.7, "Be": 2.0, "S": 26.2}}, "structure": {"cell": {"a": 5.152, "c": 10.126}, "sites": [["Zn", "4a", 0, 0, 0], ["Be", "4b", 0, 0, 0.5], ["S", "8d", 0.284, 0.25, 0.125]], "relaxed_in": "r²SCAN", "starting_structure": "a calculated one from the Alexandria database"}, "ground_state": {"method": "r²SCAN", "program": "our DFT code", "energy_above_hull_meV_per_atom": 12, "magnetic_order": "none"}, "run_times": {"this_property": ["Our DFT code, r²SCAN single point with Bader charges (8 atoms, 288 k-points): 7 s on 4 vCPUs (AMD EPYC)."]}}